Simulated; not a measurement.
{"formula": "B4C", "space_group": "Cm", "property": "phonon spectrum", "method": {"name": "harmonic phonons by finite displacements in r²SCAN", "program": "The DFT code for the forces and phonopy 4.13 for the interpolation, with our own scripts for the force constants and sums", "known_error": "In our tests of r²SCAN on insulators without moments, the highest optical frequency at Γ, without any longitudinal shift, was typically 1.3% from the measured one (91 crystals) and the entropy at 298 K 1.2% (62), with nine in ten within about 6 and 4%, but one soft polar mode was 30% too low."}, "notes": ["The force constants are from frozen waves at 6 distinct wavevectors, on a superlattice that is at least 10 Å across.", "The LO–TO splitting is from Born charges and ε∞ found by perturbation theory with r²SCAN.", "The optical frequencies at Γ are without the shift of the longitudinal modes.", "The sums over the modes are given whether or not the crystal survives to each temperature, and leave out anharmonicity and thermal expansion.", "An instability between the calculated wavevectors could be missed, as could a weak one to a uniform strain.", "The Debye temperature is that of a Debye spectrum with the same mean frequency, and can lie far from the usual one, which rests on the sound waves.", "The dispersion's lines are in the reciprocal axes of the conventional cell, and run from Γ up to the wave that doubles the primitive cell. A point with * is interpolated, which is least sure for the lowest branches, and can make a real mode imaginary. At ζ = 0 the longitudinal modes have their shift for that direction.", "Wavevectors q are in the reciprocal axes of the conventional cell.", "The remaining notes are on the crystal's structure and ground state.", "The gap in r²SCAN is typically 20 to 30% too narrow, by our tests."], "structure": {"cell": {"a": 8.753, "b": 5.594, "c": 5.045, "beta": 118.8}, "sites": [["B", "2a", 0, 0, 0], ["B", "2a", 0.1852, 0, 0.6568], ["B", "2a", 0.3834, 0, 0.6312], ["B", "2a", 0.6939, 0, 0.8083], ["B", "4b", 0.0249, 0.1625, 0.324], ["B", "4b", 0.1327, 0.2568, 0.1185], ["B", "4b", 0.2509, 0.2543, 0.5141], ["B", "4b", 0.3566, 0.161, 0.304], ["C", "2a", 0.1965, 0, 0.9944], ["C", "2a", 0.5729, 0, 0.9232], ["C", "2a", 0.8177, 0, 0.701]], "relaxed_in": "r²SCAN", "starting_structure": "a calculated one from the Alexandria database"}, "values": {"has_imaginary_modes": false, "highest_frequency_cm-1": 1651, "optical_frequencies_at_gamma_cm-1": [390, 424, 444, 475, 492, 499, 514, 534, 541, 556, 570, 594, 624, 694, 702, 720, 722, 729, 736, 736, 766, 784, 805, 808, 818, 840, 840, 854, 865, 867, 887, 965, 1000, 1035, 1049, 1068, 1068, 1089, 1095, 1109, 1132, 1620], "highest_longitudinal_frequency_at_gamma_cm-1": 1650, "frequencies_at_zone_boundary_cm-1": {"q = (1/2, 1/2, 0)": [260, 279, 287, 358, 414, 421, 448, 506, 524, 532, 554, 566, 569, 578, 610, 617, 622, 675, 691, 713, 724, 744, 753, 756, 763, 782, 794, 805, 822, 839, 855, 860, 889, 900, 990, 1014, 1029, 1050, 1062, 1074, 1084, 1098, 1125, 1144, 1623], "q = (0, 0, 1/2)": [276, 286, 297, 361, 398, 431, 456, 504, 537, 550, 550, 581, 588, 590, 619, 626, 629, 669, 672, 687, 692, 729, 744, 750, 765, 774, 790, 800, 813, 852, 866, 869, 898, 902, 997, 1021, 1033, 1039, 1060, 1061, 1070, 1104, 1129, 1163, 1623], "q = (1, 0, 1/2)": [281, 286, 302, 307, 361, 383, 388, 395, 514, 522, 570, 587, 590, 608, 611, 649, 675, 690, 698, 706, 708, 723, 733, 771, 776, 798, 809, 810, 817, 832, 842, 865, 880, 899, 976, 1018, 1031, 1049, 1072, 1081, 1101, 1108, 1116, 1133, 1641], "q = (1, 0, 0)": [301, 311, 360, 365, 422, 422, 444, 452, 501, 533, 550, 576, 588, 593, 613, 629, 634, 661, 661, 713, 716, 722, 727, 760, 763, 776, 796, 800, 818, 843, 868, 876, 881, 901, 1005, 1007, 1029, 1040, 1056, 1071, 1095, 1112, 1117, 1146, 1624], "q = (1/2, 1/2, 1/2)": [316, 318, 360, 373, 410, 420, 433, 464, 490, 535, 554, 570, 587, 599, 618, 640, 661, 664, 675, 684, 686, 731, 745, 754, 756, 773, 787, 808, 817, 838, 850, 868, 895, 899, 1000, 1019, 1041, 1044, 1061, 1067, 1087, 1096, 1127, 1147, 1623]}, "dispersion_cm-1": {"(ζ, 0, 0)": {"ζ = 0": [0, 0, 0, 396, 424, 445, 475, 492, 499, 514, 534, 541, 556, 570, 595, 624, 694, 702, 720, 722, 729, 736, 736, 766, 785, 805, 808, 818, 840, 840, 854, 865, 867, 888, 965, 1000, 1036, 1049, 1068, 1069, 1089, 1097, 1117, 1138, 1634], "ζ = 1/2*": [196, 199, 294, 379, 405, 419, 439, 463, 498, 517, 554, 557, 570, 592, 595, 637, 648, 676, 701, 710, 738, 755, 764, 767, 774, 783, 801, 804, 821, 829, 844, 869, 887, 895, 985, 1004, 1034, 1046, 1061, 1075, 1096, 1101, 1114, 1145, 1628], "ζ = 1": [301, 311, 360, 365, 422, 422, 444, 452, 501, 533, 550, 576, 588, 593, 613, 629, 634, 661, 661, 713, 716, 722, 727, 760, 763, 776, 796, 800, 818, 843, 868, 876, 881, 901, 1005, 1007, 1029, 1040, 1056, 1071, 1095, 1112, 1117, 1146, 1624]}, "(0, ζ, 0)": {"ζ = 0": [0, 0, 0, 390, 444, 444, 475, 492, 499, 515, 534, 541, 556, 570, 594, 626, 694, 702, 719, 729, 730, 736, 736, 766, 784, 805, 808, 818, 840, 841, 855, 865, 867, 887, 965, 1000, 1035, 1050, 1068, 1080, 1095, 1105, 1109, 1132, 1620], "ζ = 1/2*": [234, 272, 333, 377, 410, 427, 448, 466, 514, 534, 543, 554, 583, 588, 626, 652, 655, 662, 676, 696, 720, 729, 740, 756, 783, 788, 799, 805, 817, 838, 845, 858, 896, 900, 997, 1008, 1029, 1051, 1060, 1070, 1087, 1103, 1118, 1145, 1622], "ζ = 1": [301, 311, 360, 365, 422, 422, 444, 452, 501, 533, 550, 576, 588, 593, 613, 629, 634, 661, 661, 713, 716, 722, 727, 760, 763, 776, 796, 800, 818, 843, 868, 876, 881, 901, 1005, 1007, 1029, 1040, 1056, 1071, 1095, 1112, 1117, 1146, 1624]}, "(0, 0, ζ)": {"ζ = 0": [0, 0, 0, 409, 424, 444, 475, 492, 499, 514, 534, 541, 556, 570, 596, 624, 694, 702, 720, 722, 729, 736, 738, 766, 786, 805, 808, 818, 840, 840, 854, 865, 868, 887, 966, 1000, 1036, 1049, 1068, 1068, 1089, 1096, 1123, 1146, 1624], "ζ = 1/4*": [162, 169, 272, 385, 405, 420, 458, 497, 508, 536, 543, 545, 565, 606, 617, 627, 653, 683, 689, 715, 731, 739, 744, 755, 787, 788, 798, 804, 816, 825, 865, 875, 888, 890, 986, 1006, 1036, 1043, 1065, 1065, 1084, 1097, 1125, 1156, 1623], "ζ = 1/2": [276, 286, 297, 361, 398, 431, 456, 504, 537, 550, 550, 581, 588, 590, 619, 626, 629, 669, 672, 687, 692, 729, 744, 750, 765, 774, 790, 800, 813, 852, 866, 869, 898, 902, 997, 1021, 1033, 1039, 1060, 1061, 1070, 1104, 1129, 1163, 1623]}}, "density_of_states": {"bin_width_cm-1": 100, "percent_of_modes": [0, 1, 3, 7, 9, 10, 14, 17, 14, 4, 15, 6, 0, 0, 0, 0, 2]}, "mean_frequency_cm-1": 751, "mean_frequency_by_element_cm-1": {"B": 740, "C": 792}, "debye_temperature_of_the_mean_frequency_K": 1440, "widest_gap_cm-1": 456, "branch_groups": [{"branches": 34, "range_cm-1": [0, 908], "kinetic_energy_percent": {"B": 83, "C": 17}}, {"branches": 10, "range_cm-1": [965, 1163], "kinetic_energy_percent": {"B": 71, "C": 29}}, {"branches": 1, "range_cm-1": [1619, 1651], "kinetic_energy_percent": {"B": 64, "C": 36}}], "zero_point_energy_meV_per_atom": 139.6, "vibrational_free_energy_meV_per_atom": {"50 K": 140, "100 K": 140, "200 K": 138, "298 K": 135, "600 K": 102, "1000 K": 15}, "vibrational_entropy_J_per_K_mol_atoms": {"50 K": 0.0, "100 K": 0.3, "200 K": 2.1, "298 K": 5.1, "600 K": 15.5, "1000 K": 26.2}, "isochoric_heat_capacity_J_per_K_mol_atoms": {"50 K": 0.1, "100 K": 0.9, "200 K": 5.2, "298 K": 10.2, "600 K": 19.0, "1000 K": 22.4}, "isochoric_specific_heat_at_298_K_J_per_g_K": 0.927, "mean_on_site_force_constant_N_per_m": {"B": 394, "C": 513}, "rms_displacement_along_one_axis_at_298_K_Å": {"B": 0.056, "C": 0.053}, "rms_displacement_along_one_axis_at_0_K_Å": {"B": 0.05, "C": 0.047}, "rms_displacement_by_axis_at_298_K_Å": {"B": {"a": 0.056, "b": 0.056, "c": 0.057}, "C": {"a": 0.054, "b": 0.054, "c": 0.052}}}, "measured": ["Measured on B4C (R-3m): Debye temperature 1480 K (polycrystal, from elastic constants, ultrasonic pulse-echo overlap).", "Measured on B4C (rhombohedral, R-3m): Debye temperature 1300 K.", "Measured on B4C (R-3m): heat capacity 51.65 J/(mol K) (294.3 K, corrected for graphite impurity).", "Measured on B4C (R-3m): heat capacity 52.5 J/(mol K), or 10.5 J/(K·mol of atoms) (ceramic, hot-pressed).", "Measured on B4C (R-3m): heat capacity 52.5 J/(mol K) (ceramic, hot pressed).", "Measured on B4C (alloy, R-3m): highest zone-centre phonon 1590 cm⁻¹ (infrared spectroscopy).", "Measured on B4C (R-3m): standard entropy 27.09 J/(mol K) (298 K).", "Measured on B4C (R-3m): standard entropy 6.47 cal/(mol K), or 5.41 J/(K·mol of atoms) (298 K).", "Measured on B4C (R-3m): standard entropy 6.47 cal/(mol K) (298 K)."], "ground_state": {"method": "r²SCAN", "program": "dft", "energy_above_hull_meV_per_atom": 0, "magnetic_order": "none"}, "notes_on_the_results": {"notes": ["The zone's boundary is listed only where a wave doubles the cell. The softest mode there has 75% of its kinetic energy on B and 25% on C."]}, "run_times": {"this_property": ["r²SCAN single point, 53 runs (15 atoms, 192 k-points): 8 to 45 s each on 4 vCPUs, summing to 20 min.", "r²SCAN single point, 172 runs (30 atoms, 96 k-points): 7 to 17 s each on 16 vCPUs, summing to 29 min.", "r²SCAN DFPT permittivity and Born charges with their ground state (15 atoms, 80 k-points, 96-point k-mesh for the field's response in a reduced basis): 20 s on 16 vCPUs (AMD EPYC).", "phonopy, phonon spectrum and thermal properties from given force constants (15 atoms): 17 s on 4 vCPUs (Intel Xeon).", "phonopy, phonon density of states from given force constants (15 atoms): 8 s on 4 vCPUs (Intel Xeon).", "phonopy, phonon dispersion from given force constants (15 atoms): 1 s on 4 vCPUs (Intel Xeon).", "Together these used 9.1 vCPU-hours."]}}